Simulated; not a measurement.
{"formula": "Ca2Pt4P3", "space_group": "I-4m2", "property": "optical response and colour of a metal", "method": {"name": "r²SCAN", "program": "dft", "known_error": "In our tests on 21 metals, its reflectance near 633 nm missed the measured one by 4 percentage points in the median, but by 19 to 28 in copper, TiN and AuAl₂, and in an earlier test by 38 in VN."}, "notes": ["The spectrum is that of independent particles, without local fields or spin–orbit coupling. The free electrons' damping isn't calculated, but taken as 0.1 eV. The transitions between bands are smeared by 0.1 eV, and their lifetimes, which would smooth peaks and dips, are left out.", "A reflectance is a flat surface's at normal incidence, and the colour is that of its mirror reflection in daylight. They and ε are means over polarisations. The film is free-standing and has that mean ε, and the sunlight is AM1.5G. The sphere is far smaller than the wavelength, and a value for a range is a mean over photon energy. The dip is the lowest clear local minimum from 390 to 750 nm, and its place is only rough.", "The lowest plasmon is taken as the first energy at which ε₁ rises through zero with an ε₂ under 2, or under 5 if that zero is sharp. The strongest peak of energy loss can lie far higher. Over 8 eV ε₁ often grazes zero, so the plasmon can be many eV wide, and another zero could have counted. Its energy hasn't been tested against measurement."], "values": {"unscreened_plasma_energy_of_free_electrons_eV": 3.02, "least_unscreened_plasma_energy_over_polarisations_eV": 1.95, "polarisation_of_plasmon_and_onset": "across c", "lowest_plasmon_eV": 15.73, "interband_onset_eV": null, "reflectance_percent": {"450 nm": 37, "550 nm": 44, "633 nm": 47, "650 nm": 48}, "permittivity_at_633_nm": {"ε1": 1.7, "ε2": 14}, "dip_in_reflectance": {"wavelength_nm": 460, "reflectance_percent": 36}, "interband_ε2": {"0.5 eV": 29, "0.75 eV": 19, "1 eV": 18, "1.25 eV": 26, "1.5 eV": 23, "2 eV": 13, "3 eV": 11, "5 eV": 6.8}, "colour_CIELAB": {"L*": 72, "a*": 2, "b*": 7, "C*": 8}, "sunlight_absorbed_by_an_opaque_piece_percent": 50, "daylight_through_a_10_nm_film_percent": 34, "width_of_hyperbolic_range_eV": 0.0, "absorption_of_a_small_sphere_in_water_um2_per_um3": {"400 to 700 nm": 18, "700 to 1350 nm": 5.8}, "mean_interband_ε2_from_800_to_2500_nm": 21}, "structure": {"cell": {"a": 4.106, "c": 19.044}, "sites": [["Ca", "4e", 0, 0, 0.1292], ["Pt", "4e", 0, 0, 0.306], ["Pt", "4f", 0, 0.5, 0.5], ["P", "2c", 0, 0.5, 0.25], ["P", "4e", 0, 0, 0.4258]], "relaxed_in": "r²SCAN", "starting_structure": "a calculated one, made by putting other elements into a structure from the Materials Project or the Crystallography Open Database and relaxing it with the learned potential PET-OMat"}, "ground_state": {"method": "r²SCAN", "program": "dft", "energy_above_hull_meV_per_atom": 12, "magnetic_order": "none"}, "notes_on_the_results": {"notes": ["The DFT code found the electrons' ground state again for the spectrum, with its own PAW datasets, at the structure that an earlier build had relaxed. The spectrum's ε₁ includes, at each photon energy, the part from the empty bands above those that are summed, and from the atoms' cores where their datasets allow that.", "The free electrons' plasma energy is 3.02 eV (3.4 across c and 2.0 along c). The plasmon is given for light polarised across c, where the crystal conducts best. That polarisation's ε₁ first rises through zero at 0.97 eV, but with an ε₂ of 17 that is too damped to count as a plasmon. The lowest zero that is sharp, or has little loss, is the plasmon at 15.73 eV.", "Up to 8 eV, the mean ε₂ of the transitions between bands has a local peak of 27 at 1.3 eV. For light polarised across c, the ε₂ of the transitions between bands is already over 1 at 0.3 eV, the lowest energy that is looked at, so no onset is given. A clear window, in which it stays under 1 just above the plasmon, is looked for only where the plasmon lies under 5 eV.", "At 633 nm, by axis, ε is −1.2 + 11i across c and 7.6 + 19i along c. Depending on the polarisation, it reflects 46% across c and 48% along c, a contrast of 2 points.", "The absorption of a small sphere of it in water has no strong, clear peak between 0.5 and 5 eV, but rises to 50 μm² per μm³ by 5 eV. The sphere's plasmon needs ε₁ near −3.5 and a small ε₂.", "From 1.34 eV to 2.26 eV, ε₁ is negative for one polarisation and positive for another, and that is the widest of several such stretches. But to count as hyperbolic it has to be larger in size than ε₂ in both, and no such range is 0.05 eV wide. Within that stretch it comes nearest at 1.81 eV, where ε is −4.0 + 12i across c and 6.2 + 20i along c.", "ε₁ only grazes zero at the plasmon of 15.73 eV, so a small change in ε₁ would remove that crossing. At energies just above the plasmon it stays under 0.05, and it turns negative again at 16.84 eV. Its widest positive stretch after that is from 16.94 eV to the spectrum's end, at 24.00 eV."]}, "run_times": {"this_property": ["r²SCAN single point with independent-particle optics (9 atoms, 512 k-points, 79 empty bands, k·p interpolation between the k-points): 26 s on 16 vCPUs (Intel Xeon)."]}}